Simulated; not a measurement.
{"formula": "CaO", "space_group": "Fm-3m", "property": "point defect", "of": {"defect": "Cl on O's site"}, "method": {"name": "r²SCAN supercell at one k-point, searched from several starting structures in PBEsol, corrected for its size, and set against HSE06's band edges", "program": "VASP 6.6.1, with our DFT code for the band edges and the permittivity, and pydefect 0.10.1 for the correction", "known_error": "Twenty donors' levels were 0.15 eV from measured ones on average, but the seven deeper than 0.1 eV were 0.4 off and the worst 1.4; formation energies were 0.5 eV off for Schottky and Frenkel pairs, nearly all in halides, and a like calculation of neutral oxygen vacancies was 0.8 eV off."}, "notes": ["Charges from +1 to −1 were calculated, in a supercell of 54 atoms whose images lie 10.2 Å apart. There, at one mean-value k-point, away from Γ, VASP relaxed seven defect structures with PBEsol, and then, with r²SCAN, the best at each charge that the defect held. A relaxation stops, often at its first step in the second functional, once it is predicted to gain under 4 meV more in the first or 8 meV in the second, and that gain is counted. One that runs out of steps may have up to 50 meV left. The size correction (after Kumagai and Oba) uses a static permittivity of 14.0.", "A DX centre isn't ruled out, since the search has missed that deep state of charge −1 in other such donors. Only the nearest neighbours are listed, so longer bonds may be left out. HSE06 often makes so wide a gap too narrow, by a few tenths of an eV or, in the widest, by over 2 eV, so levels may lie further from one edge or both than is given, and one just inside the true gap may be missed. The edges' error also passes into the formation energies of charged states, and of those with a shallow or localised carrier.", "The remaining notes are on the crystal's structure and ground state.", "The gap in r²SCAN is typically 20 to 30% too narrow, by our tests."], "values": {"host_band_gap_eV": 5.31, "stable_charges": [1, 0], "further_charges_may_be_stable": true, "transition_levels": [{"charges": "+1/0", "above_valence_band_eV": 5.27, "below_conduction_band_eV": 0.04, "kind": "shallow donor"}], "formation_energy_with_fermi_level_at_valence_band_top_eV": {"+1": -2.44, "0": 2.83}, "formation_energy_with_fermi_level_in_mid_gap_eV": 0.21, "growth_for_these_energies": {"favours_the_defect": "most", "chemical_potentials_from_elements_at_0_K_eV": {"Cl": -4.15, "O": -6.44}, "in_equilibrium_with": ["elemental Ca", "solid Ca₄OCl₆ from the Materials Project"]}}, "structure": {"cell": {"a": 4.795}, "sites": [["Ca", "4a", 0, 0, 0], ["O", "4b", 0.5, 0.5, 0.5]], "relaxed_in": "r²SCAN", "starting_structure": "a measured one from the Crystallography Open Database"}, "ground_state": {"method": "r²SCAN", "program": "our DFT code", "energy_above_hull_meV_per_atom": 0, "magnetic_order": "none"}, "notes_on_the_results": {"notes": ["Aligned by the mean electrostatic potential, HSE06's valence-band top lies 0.72 eV below r²SCAN's, and its conduction-band bottom 0.40 eV above r²SCAN's, whose gap is 4.19 eV with the supercell's settings. Unless it is said below, a deep level stays put while those edges move, so its depth changes by that edge's shift.", "The level (+1/0) is shallow: no deeper state of its electron was found by a search that began in PBEsol, and a hydrogen-like model with a calculated band mass of 0.56 free-electron masses binds it by roughly 0.039 eV.", "At a charge of +1, it has 6 Ca at 2.60 Å, where O had 6 Ca at 2.40 Å.", "Cl₂ and O₂ are taken as no richer than at 1000 K and 1 bar, and all else is at 0 K. With the Fermi level less than 2.44 eV above the valence-band top its energy is below zero, so it would form until it had pushed the Fermi level back."]}, "run_times": {"this_property": ["Our DFT code, r²SCAN single point (2 atoms, 7×7×7 k-mesh): 4 s on 4 vCPUs (Intel Xeon).", "Our DFT code, HSE06 single point (2 atoms, 6×6×6 k-mesh): 2 s on 16 vCPUs (Intel Xeon).", "Our DFT code, r²SCAN single point with band energies (2 atoms, 9×9×9 k-mesh, bands at 4 k-points): 4 s on 4 vCPUs (Intel Xeon).", "Our DFT code, r²SCAN DFPT Γ-point phonons, permittivity and Born charges with their ground state (2 atoms, 7×7×7 k-mesh, 7×7×7 k-mesh for the density and further k-points of its own for the field's response): 7 s on 4 vCPUs (Intel Xeon).", "pydefect, finite-size charge corrections, 6 runs: 2 to 4 s each on 4 vCPUs, summing to 15 s.", "Its runs, timed or not, include those on the perfect crystal, and any on an element, but not those behind its hull of competing phases."]}}